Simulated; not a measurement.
{"formula": "TcOCl2", "space_group": "C2/m", "property": "Bader charges", "method": {"name": "r²SCAN+rVV10, with Bader's analysis of the density", "program": "our DFT code", "known_error": "In our tests on over 100 crystals, our DFT code's and VASP's mean charges of an element differed by 0.01 e in the median, and by about 0.3 e at most, in perchlorates, where our DFT code's match a calculation with all the electrons."}, "notes": ["A Bader charge is not an oxidation state: in a salt it's usually smaller, and in an alloy it also counts how the atoms share the space.", "Our own script averages the atoms' charges, and gives any maximum of the density on a bond between two like atoms of a non-metal or metalloid to those atoms.", "Electrons between the atoms, as in an electride, count as an atom's unless the density has a maximum there.", "The remaining notes are on the crystal's structure and ground state.", "Without a U, r²SCAN+rVV10 can turn an insulating oxide or halide with moments into a metal.", "r²SCAN+rVV10 can give a metal moments that are too large, or that the real one lacks, and can choose the wrong order."], "structure": {"cell": {"a": 12.46, "b": 3.688, "c": 6.714, "beta": 105.84}, "sites": [["Tc", "4i", 0.0004, 0, 0.2659], ["O", "4i", 0.4995, 0, 0.7342], ["Cl", "4i", 0.1372, 0, 0.0685], ["Cl", "4i", 0.1511, 0, 0.5777]], "relaxed_in": "r²SCAN+rVV10", "starting_structure": "a calculated one from the Open Quantum Materials Database"}, "values": {"mean_charges_e": {"Tc": 1.82, "O": -0.91, "Cl": -0.45}, "mean_basin_volumes_Å3": {"Tc": 11.7, "O": 12.6, "Cl": 25.0}}, "ground_state": {"method": "r²SCAN+rVV10", "program": "our DFT code", "energy_above_hull_meV_per_atom": 68, "magnetic_order": "antiferromagnetic"}, "run_times": {"this_property": ["Our DFT code, r²SCAN+rVV10 single point with Bader charges (16 atoms, 324 k-points, spin-polarised): 98 s on 16 vCPUs (Intel Xeon)."]}}